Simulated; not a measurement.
{"formula": "ScRuP", "space_group": "P-62m", "property": "Seebeck coefficient against doping and temperature", "of": {"carriers": "electrons"}, "method": {"name": "Boltzmann equation at a constant relaxation time, on r²SCAN's bands with spin–orbit coupling", "program": "The DFT code and BoltzTraP2 26.3.1", "known_error": "In our tests on six undoped semimetals at 300 K, it had the wrong sign in four, and missed the measured coefficients by 9 to 177 μV/K. In later tests with the DFT code on ScAs and WSi₂, whose bands overlap by over 1 eV, it had the right signs, and missed their small coefficients by up to 7 μV/K. Our only test on a doped crystal whose bands overlap by over 0.1 eV in r²SCAN was Cu₃SbSe₄, which is really a semiconductor, and there it missed measured coefficients by up to 340 μV/K."}, "notes": ["Each mass is that of one parabolic band with as many electrons and the same conductivity or Seebeck coefficient. Those are of the electrons alone, and count the undoped crystal's own among them. The Seebeck mass is null where no such band was found.", "While one sign of carrier conducts, the coefficient depends on how the relaxation time changes with energy, and not on its length. The second set of values has scattering in proportion to the density of states, which in doped crystals missed measurements by more, nearly always falling short, and sometimes had the wrong sign. Among undoped semimetals it had the measured sign in CoSi, NbP, NbAs, TaAs and ScAs, but on r²SCAN's bands not in Fe₂VAl.", "Doping only moves the Fermi level in the static crystal's bands, which is crude at 10²¹ per cm³. Phonon drag and polarons are left out, and whether the crystal can be so doped or so heated isn't calculated."], "caution": "Some of these results are doubtful; see the notes after them.", "values": {"net_doping_per_cm3": [1e+18, 1e+19, 1e+20, 1e+21], "seebeck_coefficient_microvolt_per_K": {"300 K": [-1, -1, -1, 0], "600 K": [-1, -1, -1, 1], "900 K": [-1, -1, -1, 2]}, "seebeck_coefficient_with_scattering_by_density_of_states_microvolt_per_K": {"300 K": [0, 0, 0, 1], "600 K": [1, 1, 1, 4], "900 K": [5, 5, 5, 9]}, "seebeck_coefficient_by_axis_microvolt_per_K": {"a": {"300 K": [-2, -2, -2, -1], "600 K": [-5, -5, -5, -4], "900 K": [-8, -8, -8, -8]}, "c": {"300 K": [-1, -1, 0, 0], "600 K": [-1, -1, -1, 1], "900 K": [0, 0, 0, 3]}}, "conductivity_over_relaxation_time_1e18_per_ohm_m_s": {"300 K": [340, 340, 340, 340], "600 K": [340, 340, 340, 340], "900 K": [340, 340, 340, 340]}, "conductivity_over_relaxation_time_by_axis_1e18_per_ohm_m_s": {"a": {"300 K": [47, 47, 47, 47], "600 K": [46, 46, 46, 47], "900 K": [46, 46, 46, 47]}, "c": {"300 K": [940, 940, 940, 940], "600 K": [930, 930, 930, 930], "900 K": [920, 920, 920, 910]}}, "undoped_seebeck_coefficient_microvolt_per_K": {"300 K": -1, "600 K": -1, "900 K": -1}, "undoped_seebeck_coefficient_with_scattering_by_density_of_states_microvolt_per_K": {"300 K": 0, "600 K": 1, "900 K": 5}, "undoped_seebeck_coefficient_by_axis_microvolt_per_K": {"a": {"300 K": -2, "600 K": -5, "900 K": -8}, "c": {"300 K": -1, "600 K": -1, "900 K": 0}}, "undoped_conductivity_over_relaxation_time_1e18_per_ohm_m_s": {"300 K": 340, "600 K": 340, "900 K": 340}, "undoped_conductivity_over_relaxation_time_by_axis_1e18_per_ohm_m_s": {"a": {"300 K": 47, "600 K": 46, "900 K": 46}, "c": {"300 K": 940, "600 K": 930, "900 K": 920}}, "undoped_carriers_of_each_sign_per_cm3": {"300 K": 6.8e+21, "600 K": 6.8e+21, "900 K": 6.8e+21}, "fermi_level_above_the_conduction_band_bottom_eV": {"300 K": [0.67, 0.67, 0.68, 0.72], "600 K": [0.67, 0.67, 0.68, 0.72], "900 K": [0.67, 0.67, 0.68, 0.72]}, "conductivity_mass_in_electron_masses": {"300 K": [1.0, 1.0, 1.0, 1.1], "600 K": [1.0, 1.0, 1.0, 1.1], "900 K": [1.0, 1.0, 1.0, 1.1]}, "seebeck_mass_in_electron_masses": {"300 K": [null, null, null, null], "600 K": [null, null, null, null], "900 K": [null, null, null, null]}, "highest_power_factor_over_relaxation_time_1e10_W_per_m_K2_s": {"300 K": 0.016, "600 K": 0.048, "900 K": 0.024}, "doping_at_that_power_factor_per_cm3": {"300 K": 1e+17, "600 K": 1e+17, "900 K": 1e+17}, "seebeck_coefficient_at_that_power_factor_microvolt_per_K": {"300 K": -1, "600 K": -1, "900 K": -1}, "overlap_of_these_bands_eV": 1.42}, "structure": {"cell": {"a": 6.54, "c": 3.618}, "sites": [["Sc", "3f", 0.41, 0, 0], ["Ru", "3g", 0.7569, 0, 0.5], ["P", "1a", 0, 0, 0], ["P", "2d", "1/3", "2/3", 0.5]], "relaxed_in": "r²SCAN", "starting_structure": "a calculated one from the Materials Project"}, "ground_state": {"method": "r²SCAN", "program": "dft", "energy_above_hull_meV_per_atom": 0, "magnetic_order": "none"}, "notes_on_the_results": {"notes": ["The undoped crystal's own electrons and holes change the coefficient by 10 μV/K or more up to 10²¹ per cm³ at 300 K, up to 10²¹ at 600 K and up to 10²¹ at 900 K, and the second set's often at heavier doping and lower temperature too. Those values, of which some even have their sign reversed, hang on the overlap, and on giving electrons and holes the same relaxation time. r²SCAN can close a real gap. HSE06 gives these bands no gap.", "The bands have an overlap of 1.42 eV, against an overlap of 1.43 eV without spin–orbit coupling. A narrow gap or an overlap can change much with the method, and these results with it.", "Within 0.3 eV of their bottom, the conduction bands have minima at a point near k = (0.25, 0.01, 0.5) (one valley, with one spin), at a point near k = (0.14, 0.13, 0.5) (one valley, with one spin) and at a point near k = (0.25, 0, 0.5) (one valley, 0.02 eV higher). Here k is in the reciprocal axes of the conventional cell. Valleys with a barrier of under 15 meV between them count as one. Where the coupling parts the spins, a valley that is named for a point may lie beside it.", "BoltzTraP2 interpolated the bands from 710 k-points that symmetry leaves distinct, and misses further points in and around the overlap by about 4 meV.", "If the real crystal has a gap, even HSE06 may leave it too narrow or closed, since the structure was relaxed without one, which can move the bonds that set it.", "The undoped values hang on the overlap, and the coefficient above all on the assumption that electrons and holes have the same relaxation time. At 600 and 900 K the two sets disagree even in its sign, so the bands alone don't settle it.", "The values without an axis are for grains of all orientations side by side. It can conduct under 5% as well in the plane of a and b as it does at best, so the coefficient there is of little use, and a few carriers of the other sign can set it.", "The highest power factor is sought among the dopings of 10¹⁷ to 10²¹ per cm³ that give the coefficient the carriers' own sign, and leave the Fermi level within 0.5 eV of the overlap. At 300, 600 and 900 K it is still rising at one of those limits. At 300, 600 and 900 K its coefficient is under 100 μV/K in size, so the carriers' own conduction of heat would leave a poor thermoelectric."]}, "run_times": {"this_property": ["r²SCAN+SOC single point with band energies, 4 runs (9 atoms, 588 k-points): from 22 s (bands at 42 k-points) to 58 s (bands at 247 k-points) on 16 vCPUs (AMD EPYC), summing to 3.2 min.", "BoltzTraP2, band interpolation and Boltzmann transport (9 atoms, 28 bands, 710 irreducible k-points): 38 s on 4 vCPUs (AMD EPYC).", "BoltzTraP2, band interpolation and search for valleys (9 atoms, 28 bands, 710 irreducible k-points): 23 s on 4 vCPUs (AMD EPYC).", "Together these used 55 vCPU-minutes."]}}